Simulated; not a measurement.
{"formula": "Ba3Er2P4S16", "space_group": "Pbcn", "property": "relaxed structure and ground state", "method": {"name": "revPBE", "program": "our DFT code", "in_general": "The crystal is relaxed with density functional theory in our DFT code, a plane-wave PAW code, using revPBE, a GGA functional, with spin. DFT starts from a learned potential's guess (PET-MAD or PET-OMat) where that lies near the starting structure, and from the starting structure too where the guess goes far. A few collinear magnetic orders are tried wherever a moment survives, and the relaxation keeps the starting symmetry unless such an order lowers it. All this is at 0 K, for perfectly ordered crystals, without zero-point energy, spin–orbit coupling, a Hubbard U or long-range dispersion forces.", "caveats": ["Holding 4f in the core can leave false steps in formation energy against La and Lu, which keep it in the valence. We haven't measured them in revPBE. A frozen 4f shell overstates the lanthanides' contraction. In our r²SCAN tests against measured cells, insulators' volumes were typically 2% too large with Pr or Nd and 1 to 2% too small with Dy to Tm, against 0.5% too large with Y, La or Lu.", "Our PAW files hold the 4f electrons of Er in the core, as those of a trivalent ion, so its 4f moments and levels are left out unless a method treats that shell by name."]}, "notes": ["Er is calculated as trivalent, with its 4f electrons held in the core, so their moment and levels are left out. Its PAW file is pslibrary's, regenerated by Quantum ESPRESSO 7.5's atomic code with an added f projector that was set by agreement with VASP.", "Holding 4f in the core can leave false steps in formation energy against La and Lu, which keep it in the valence. We haven't measured them in revPBE. A frozen 4f shell overstates the lanthanides' contraction. In our r²SCAN tests against measured cells, insulators' volumes were typically 2% too large with Pr or Nd and 1 to 2% too small with Dy to Tm, against 0.5% too large with Y, La or Lu."], "structure": {"cell": {"a": 19.794, "b": 10.586, "c": 12.931}, "sites": [["Ba", "4c", 0, 0.1097, 0.25], ["Ba", "8d", 0.2255, 0.2057, 0.5937], ["Er", "8d", 0.0722, 0.3746, 0.8863], ["P", "8d", 0.1006, 0.4951, 0.1401], ["P", "8d", 0.131, 0.0709, 0.9475], ["S", "8d", 0.017, 0.3886, 0.0974], ["S", "8d", 0.0332, 0.1262, 0.914], ["S", "8d", 0.0667, 0.3237, 0.6704], ["S", "8d", 0.1493, 0.0737, 0.1057], ["S", "8d", 0.1488, 0.1037, 0.3877], ["S", "8d", 0.1486, 0.4362, 0.2691], ["S", "8d", 0.1638, 0.4957, 0.5144], ["S", "8d", 0.1884, 0.2166, 0.8814]], "relaxed_in": "revPBE", "starting_structure": "a measured one from the Crystallography Open Database", "before_relaxation": {"space_group": "Pbcn", "cell": {"a": 19.078, "b": 10.241, "c": 12.568}, "sites": [["Ba", "4c", 0, 0.1194, 0.25], ["Ba", "8d", 0.2274, 0.2111, 0.6118], ["Er", "8d", 0.0734, 0.3715, 0.8872], ["P", "8d", 0.1023, 0.4947, 0.1401], ["P", "8d", 0.1311, 0.062, 0.9516], ["S", "8d", 0.0155, 0.3874, 0.0987], ["S", "8d", 0.0315, 0.1196, 0.9151], ["S", "8d", 0.0689, 0.3196, 0.6696], ["S", "8d", 0.1469, 0.0697, 0.1135], ["S", "8d", 0.15, 0.1176, 0.3943], ["S", "8d", 0.1518, 0.4326, 0.2702], ["S", "8d", 0.1676, 0.4948, 0.5137], ["S", "8d", 0.192, 0.2083, 0.8853]]}}, "values": {"volume_Å3_per_atom": 27.1, "density_g_per_cm3": 3.39, "formation_energy_eV_per_atom": -1.13, "band_gap_eV": 2.5, "least_direct_gap_eV": 2.5, "magnetic_order_without_4f_moments": "none"}, "measured": ["The calculation began from the structure of COD 4000671 (Klawitter et al., Chemistry of Materials, 2005, doi:10.1021/cm051860n)."], "notes_on_the_results": {"notes": ["Relaxed Ba₃Er₂P₄S₁₆: space group Pbcn, 100 atoms in the primitive cell, 27.10 Å³ per atom, 3.39 g/cm³", "Neighbours: Ba1 has 8 S at 3.34 to 3.57 Å [distorted BaS₈ cube]. Ba2 has 9 S at 3.25 to 3.79 Å. Er has 8 S at 2.76 to 3.07 Å. P1 and P2 have 4 S at 2.02 to 2.10 Å. S1 and S3 have 1 P at 2.07 to 2.08 Å, 2 Er at 2.85 to 3.07 Å and 1 Ba at 3.52 to 3.57 Å. S2 and S6 have 1 P at 2.02 to 2.07 Å, 1 Er at 2.76 to 2.93 Å and 1 Ba at 3.34 to 3.69 Å. S4 has 1 P at 2.08 Å and 3 Ba (1 at 3.32, 1 at 3.41 and 1 at 3.52 Å). S5 has 1 P at 2.03 Å and 2 Ba at 3.25 and 3.44 Å. S7 has 1 P at 2.05 Å, 1 Er at 2.81 Å and 2 Ba at 3.29 and 3.46 Å. S8 has 1 P at 2.10 Å, 1 Er at 2.84 Å and 2 Ba at 3.33 and 3.79 Å. The shortest Ba–P distance is 3.96 Å.", "Formation energy: −1.130 eV per atom, from bcc Ba (space group Im-3m), hcp Er (space group P6_3/mmc), black P (space group Cmce; measured enthalpies usually start from red P or else from white P, which lies higher) and orthorhombic S₈ (space group Fddd).", "Magnetism: no moments survive from a start with parallel spins. Er's 4f moment is left out, since its 4f electrons are held in the core.", "Band gap (revPBE): 2.50 eV, direct, at a point near k = (0, 0, 0.11). The conduction bands are as low at a point near k = (0.07, 0.34, 0.23), to within 0.01 eV. Here k is in the reciprocal axes of the conventional cell."]}, "run_times": {"this_calculation": ["The learned potential PET-OMat, first guess at the structure, which DFT may not use (100 atoms): 16 s on 4 vCPUs (AMD EPYC).", "Our DFT code, revPBE single point, 2 runs (100 atoms): 3.5 min (4 k-points, spin-polarised) and 6.0 min (18 k-points) on 16 vCPUs (Intel Xeon).", "Our DFT code, revPBE relaxation (100 atoms, 4 k-points, 10 steps): 22 min on 16 vCPUs (Intel Xeon).", "Our DFT code, revPBE single point with band energies, 3 runs (100 atoms, 4 k-points): from 9.3 min (bands at 25 k-points) to 12 min (bands at 20 k-points) on 16 vCPUs (Intel Xeon), summing to 33 min.", "Together these used 17 vCPU-hours."]}}